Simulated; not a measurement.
{"formula": "BaPd2Ag10", "space_group": "Fmmm", "property": "optical response and colour of a metal", "method": {"name": "r²SCAN", "program": "dft", "known_error": "In our tests on 21 metals, its reflectance near 633 nm missed the measured one by 4 percentage points in the median, but by 19 to 28 in copper, TiN and AuAl₂, and in an earlier test by 38 in VN."}, "notes": ["The spectrum is that of independent particles, without local fields or spin–orbit coupling. The free electrons' damping isn't calculated, but taken as 0.1 eV. The transitions between bands are smeared by 0.1 eV, and their lifetimes, which would smooth peaks and dips, are left out.", "A reflectance is a flat surface's at normal incidence, and the colour is that of its mirror reflection in daylight. They and ε are means over polarisations. The film is free-standing and has that mean ε, and the sunlight is AM1.5G. The sphere is far smaller than the wavelength, and a value for a range is a mean over photon energy.", "r²SCAN puts the filled d bands of Ag too high, so any transitions from them begin too low, in a true metal by some tenths of an eV.", "The lowest plasmon is taken as the first energy at which ε₁ rises through zero with an ε₂ under 2, or under 5 if that zero is sharp."], "structure": {"cell": {"a": 5.515, "b": 13.536, "c": 13.404}, "sites": [["Ba", "4a", 0, 0, 0], ["Pd", "8d", 0.25, 0, 0.25], ["Ag", "8e", 0.25, 0.25, 0], ["Ag", "16m", 0, 0.1132, 0.3852], ["Ag", "16m", 0, 0.1742, 0.1796]], "relaxed_in": "r²SCAN", "starting_structure": "a calculated one from the Alexandria database"}, "values": {"unscreened_plasma_energy_of_free_electrons_eV": 4.83, "least_unscreened_plasma_energy_over_polarisations_eV": 4.56, "polarisation_of_plasmon_and_onset": "none, as they are those of the mean ε", "lowest_plasmon_eV": null, "interband_onset_eV": null, "reflectance_percent": {"450 nm": 52, "550 nm": 62, "633 nm": 70, "650 nm": 71}, "permittivity_at_633_nm": {"ε1": -10, "ε2": 9.5}, "interband_ε2": {"0.5 eV": 81, "0.75 eV": 50, "1 eV": 33, "1.25 eV": 21, "1.5 eV": 16, "2 eV": 9.0, "3 eV": 5.9, "5 eV": 4.0}, "plasmonic_quality_−ε1/ε2_at_633_nm": 1.1, "colour_CIELAB": {"L*": 83, "a*": 2, "b*": 10, "C*": 10}, "sunlight_absorbed_by_an_opaque_piece_percent": 30, "daylight_through_a_10_nm_film_percent": 42, "width_of_hyperbolic_range_eV": 0.0, "absorption_of_a_small_sphere_in_water_um2_per_um3": {"400 to 700 nm": 32, "700 to 1350 nm": 4.2}, "mean_interband_ε2_from_800_to_2500_nm": 36}, "ground_state": {"method": "r²SCAN", "program": "dft", "energy_above_hull_meV_per_atom": 40, "magnetic_order": "none"}, "notes_on_the_results": {"notes": ["The free electrons' plasma energy is 4.83 eV (4.9 along a, 5.0 along b and 4.6 along c). The mean ε₁ first rises through zero at 7.25 eV, but with an ε₂ of 2.1 that is too damped to count as a plasmon. With such a loss a zero counts only if its width is under a fifth of its energy, and this one's width is more than that energy. The mean ε has no plasmon up to 24 eV. By axis, the lowest plasmons are: 7.45 eV (a zero at 4.91 eV is too damped) along a, none under 8 eV (a zero at 5.45 eV is too damped) along b and none under 8 eV (a zero at 6.96 eV is too damped) along c.", "The mean ε₂ of the transitions between bands is already over 1 at 0.3 eV, the lowest energy that is looked at, so no onset is given.", "At 633 nm, depending on the polarisation, it reflects 67% along a, 72% along b and 70% along c, a contrast of 5 points.", "The absorption of a small sphere of it in water has no strong, clear peak between 0.5 and 5 eV, but rises to 83 μm² per μm³ by 5 eV. The sphere's plasmon needs ε₁ near −3.5 and a small ε₂.", "From 6.92 eV to 7.45 eV, ε₁ is negative for one polarisation and positive for another, and that is the widest of several such stretches. But to count as hyperbolic it has to be larger in size than ε₂ in both, and no such range is 0.05 eV wide. Within that stretch it comes nearest at 7.30 eV, where ε is −0.14 + 1.8i along a, 0.07 + 2.1i along b and 0.17 + 2.2i along c."]}, "run_times": {"this_property": ["r²SCAN single point with independent-particle optics (13 atoms, 256 k-points, 128-point k-mesh for the optics, 208 bands, k·p interpolation between the k-points): 5.2 min on 4 vCPUs (Intel Xeon)."]}}